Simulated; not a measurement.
{"formula": "Sr2CuZn4Si3", "space_group": "P-4m2", "property": "relaxed structure and formation energy", "method": {"name": "r²SCAN", "program": "dft", "known_error": "On alloys and other crystals with few anions or none in our tests, it missed measured formation enthalpies by 0.05 eV per atom and volumes by 1.5% on average. Its competing phases and elements may have used any of our builds. Put on one zero, their energies agreed within 0.13 meV per atom in nine of ten, but about one magnetic run in fifty ended in another state."}, "notes": ["A learned potential took the relaxation's first steps, and DFT finished it. No distortion of lower symmetry was looked for, except any that an order of spins or orbitals brings, so the crystal may be unstable against one.", "The hull is built from a list of measured and predicted phases of these elements, in the same method. Most of those were relaxed by a learned potential and then loosely by DFT, which in a few left the potential's cell as it was.", "In our tests the cohesive energies of 22 transition metals missed by 0.4 eV per atom on average, and a compound carries its elements' errors in proportion.", "The states at the Fermi level are averaged over about 0.1 eV.", "A label such as Zn1 counts that element's sites, in the structure's order.", "The formation energy is relative to fcc Sr (ferromagnetic in r²SCAN, unlike the real metal; the moments lower that metal by about 8 meV per Sr atom), fcc Cu, hcp Zn and diamond Si.", "Our list of phases has no other structure of this formula, so none was compared."], "structure": {"cell": {"a": 4.201, "c": 10.588}, "sites": [["Sr", "2g", 0, 0.5, 0.2501], ["Cu", "1a", 0, 0, 0], ["Zn", "1c", 0.5, 0.5, 0.5], ["Zn", "1d", 0, 0, 0.5], ["Zn", "2g", 0, 0.5, 0.8714], ["Si", "1b", 0.5, 0.5, 0], ["Si", "2g", 0, 0.5, 0.6353]], "relaxed_in": "r²SCAN", "before_relaxation": {"source": "a calculated one from the Alexandria database", "space_group": "P-4m2", "cell": {"a": 4.222, "c": 10.751}, "sites": [["Sr", "2g", 0, 0.5, 0.2508], ["Cu", "1a", 0, 0, 0], ["Zn", "1c", 0.5, 0.5, 0.5], ["Zn", "1d", 0, 0, 0.5], ["Zn", "2g", 0, 0.5, 0.8693], ["Si", "1b", 0.5, 0.5, 0], ["Si", "2g", 0, 0.5, 0.6359]]}}, "values": {"formation_energy_eV_per_atom": -0.309, "energy_above_hull_meV_per_atom": 69, "cohesive_energy_eV_per_atom": 3.05, "band_gap_eV": 0.0, "states_at_fermi_level_per_eV_per_atom": 0.28, "unenhanced_sommerfeld_coefficient_mJ_per_K2_per_mol_of_atoms": 0.65, "density_g_per_cm3": 5.19, "volume_Å3_per_atom": 18.69, "magnetic_order": "none", "dimensions_of_bonding": 3, "is_polar": false, "nearest_neighbours_Å": {"Cu–Zn": 2.5, "Zn–Si": 2.5, "Sr–Si": 3.21}, "neighbours": {"Sr": "6 Si (4 at 3.21 and 2 at 3.38 Å), 8 Zn (4 at 3.24 and 4 at 3.38 Å) and 2 Cu at 3.38 Å", "Cu": "4 Zn at 2.50 Å, 4 Si at 2.97 Å and 4 Sr at 3.38 Å [distorted cuboctahedron]", "Zn1 and Zn2": "4 Si at 2.54 Å, 4 Zn at 2.97 Å and 4 Sr at 3.38 Å", "Zn3": "3 Si at 2.50 Å, 2 Cu at 2.50 Å and 4 Sr at 3.24 Å", "Si1": "4 Zn at 2.50 Å, 4 Cu at 2.97 Å and 4 Sr at 3.38 Å [distorted cuboctahedron]", "Si2": "5 Zn (1 at 2.50 and 4 at 2.54 Å) and 4 Sr at 3.21 Å"}, "lowest_mixture_of_other_formulas": [{"formula": "Sr4Zn51", "space_group": "R-3", "share_of_atoms": 0.328, "formation_energy_eV_per_atom": -0.219, "structure_is_from": "the Materials Project"}, {"formula": "Sr2CuSi3", "space_group": "Fmmm", "share_of_atoms": 0.313, "formation_energy_eV_per_atom": -0.549, "structure_is_from": "OQMD"}, {"formula": "SrCuZnSi2", "space_group": "I-4m2", "share_of_atoms": 0.239, "formation_energy_eV_per_atom": -0.382, "structure_is_from": "OQMD"}, {"formula": "SrZn2Si2", "space_group": "I4/mmm", "share_of_atoms": 0.119, "formation_energy_eV_per_atom": -0.361, "structure_is_by_analogy": true}], "energy_above_that_mixture_meV_per_atom": 69}, "notes_on_the_results": {"notes": ["No lower state came from starting with parallel spins."]}, "run_times": {"relaxation_and_ground_state": ["The learned potential PET-MAD, first guess at the structure, which DFT may not use (10 atoms): 12 s on 4 vCPUs (AMD EPYC).", "r²SCAN single point, 5 runs (10 atoms): from 10 s (196 k-points, light settings) to 18 s (486 k-points) on 4 vCPUs (AMD EPYC), summing to 71 s.", "r²SCAN relaxation (10 atoms, 196 k-points, 6 steps): 22 s on 4 vCPUs (AMD EPYC).", "r²SCAN single point with band energies (10 atoms, 256 k-points, bands at 126 k-points): 13 s on 16 vCPUs (AMD EPYC).", "Together these used 10 vCPU-minutes."]}}